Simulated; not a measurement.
{"formula": "V3Si2", "space_group": "P4/mbm", "property": "relaxed structure and formation energy", "method": {"name": "r²SCAN", "program": "dft", "known_error": "On magnetic metals in our tests, it missed measured formation enthalpies by 0.08 eV per atom and volumes by 2% on average. Its competing phases and elements may have used one too. Put on one zero, their energies agreed within 0.13 meV per atom in nine of ten, but about one magnetic run in fifty ended in another state."}, "notes": ["A learned potential took the relaxation's first steps, and DFT finished it. No distortion of lower symmetry was looked for, except any that an order of spins or orbitals brings, so the crystal may be unstable against one.", "The hull is built from a list of measured and predicted phases of these elements, in the same method. Most of those were relaxed by a learned potential and then loosely by DFT, which in a few left the potential's cell as it was.", "In our tests the cohesive energies of 22 transition metals missed by 0.4 eV per atom on average, and a compound carries its elements' errors in proportion.", "The states at the Fermi level are averaged over about 0.1 eV.", "A label such as V1 counts that element's sites, in the structure's order.", "The formation energy is relative to bcc V and diamond Si.", "Our list of phases has no other structure of this formula, so none was compared.", "r²SCAN can give a metal moments that are too large, or that the real one lacks, and can choose the wrong order."], "values": {"formation_energy_eV_per_atom": -0.543, "energy_above_hull_meV_per_atom": 66, "cohesive_energy_eV_per_atom": 5.21, "band_gap_eV": 0.0, "states_at_fermi_level_per_eV_per_atom": 0.59, "unenhanced_sommerfeld_coefficient_mJ_per_K2_per_mol_of_atoms": 1.38, "density_g_per_cm3": 5.32, "volume_Å3_per_atom": 13.05, "magnetic_order": "ferromagnetic", "kind_of_order_is_decided_in_this_method": true, "net_moment_μB_per_formula_unit": 0.8, "dimensions_of_bonding": 3, "is_polar": false, "nearest_neighbours_Å": {"Si–Si": 2.34, "V–Si": 2.41}, "neighbours": {"V1": "4 Si at 2.49 Å and 10 V (8 at 2.86 and 2 at 3.24 Å)", "V2": "6 Si (2 at 2.41 and 4 at 2.51 Å) and 5 V (4 at 2.86 and 1 at 3.05 Å)", "Si": "1 Si at 2.34 Å and 8 V (2 at 2.41, 2 at 2.49 and 4 at 2.51 Å)"}, "lowest_mixture_of_other_formulas": [{"formula": "V5Si3", "space_group": "I4/mcm", "share_of_atoms": 0.914, "formation_energy_eV_per_atom": -0.622, "structure_is_from": "the Materials Project"}, {"formula": "VSi2", "space_group": "P6_222", "share_of_atoms": 0.086, "formation_energy_eV_per_atom": -0.464, "structure_is_from": "the Materials Project"}], "energy_above_that_mixture_meV_per_atom": 66}, "structure": {"cell": {"a": 6.346, "c": 3.239}, "sites": [["V", "2a", 0, 0, 0], ["V", "4h", 0.17, 0.67, 0.5], ["Si", "4g", 0.3695, 0.8695, 0]], "relaxed_in": "r²SCAN", "before_relaxation": {"source": "a calculated one from the Open Quantum Materials Database", "space_group": "P4/mbm", "cell": {"a": 6.36, "c": 3.246}, "sites": [["V", "2a", 0, 0, 0], ["V", "4h", 0.1696, 0.6696, 0.5], ["Si", "4g", 0.3683, 0.8683, 0]]}}, "notes_on_the_results": {"notes": ["The relaxed crystal is itself among the listed phases, one built by analogy."]}, "run_times": {"relaxation_and_ground_state": ["The learned potential PET-OMat, first guess at the structure, which DFT may not use (10 atoms): 8 s on 4 vCPUs (Intel Xeon).", "r²SCAN single point, 8 runs (10 atoms): from 8 s (72 k-points, spin-polarised) to 26 s (640 k-points, spin-polarised) on 4 vCPUs (AMD EPYC), summing to 1.9 min.", "r²SCAN single point, 10 runs (20 atoms, spin-polarised): from 11 s (162 k-points, light settings) to 37 s (320 k-points) on 16 vCPUs (AMD EPYC), summing to 2.8 min.", "r²SCAN relaxation, 2 runs (spin-polarised): 13 s (10 atoms, 300 k-points, 6 steps) and 33 s (20 atoms, 144 k-points, 5 steps) on 16 vCPUs (AMD EPYC).", "r²SCAN single point, 3 runs (spin-polarised): from 23 s (20 atoms, 320 k-points) to 1.7 min (10 atoms, 350 k-points, light settings) on 16 vCPUs (AMD EPYC), summing to 2.8 min.", "r²SCAN relaxation (20 atoms, 150 k-points, spin-polarised, 4 steps): 48 s on 16 vCPUs (AMD EPYC).", "r²SCAN single point with band energies (10 atoms, 640 k-points, bands at 183 k-points, spin-polarised): 19 s on 16 vCPUs (AMD EPYC).", "Together these used 2.1 vCPU-hours."]}}